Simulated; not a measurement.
{"formula": "GdAsO3", "space_group": "P2_1/c", "property": "Bader charges", "method": {"name": "r²SCAN, with Bader's analysis of the density", "program": "our DFT code", "known_error": "In our tests on over 100 crystals, our DFT code's and VASP's mean charges of an element differed by 0.01 e in the median, and by about 0.3 e at most, in perchlorates, where our DFT code's match a calculation with all the electrons."}, "notes": ["A Bader charge is not an oxidation state: in a salt it's usually smaller, and in an alloy it also counts how the atoms share the space.", "Our own script averages the atoms' charges, and gives any maximum of the density on a bond between two like atoms of a non-metal or metalloid to those atoms.", "The remaining notes are on the crystal's structure and ground state.", "The gap in r²SCAN is typically 20 to 30% too narrow, by our tests.", "r²SCAN can choose the wrong magnetic order, or give one to a crystal that really has none."], "caution": "The crystal's structure or ground state is in some doubt; see the notes after the results.", "values": {"mean_charges_e": {"Gd": 2.23, "As": 1.72, "O": -1.32}, "mean_basin_volumes_Å3": {"Gd": 14.6, "As": 11.9, "O": 12.8}}, "structure": {"cell": {"a": 4.305, "b": 11.526, "c": 6.706, "beta": 128.72}, "sites": [["Gd", "4e", 0.2777, 0.1506, 0.2219], ["As", "4e", 0.278, 0.0706, 0.7425], ["O", "4e", -0.1009, 0.0559, 0.7701], ["O", "4e", 0.0599, 0.1709, 0.4885], ["O", "4e", 0.4373, 0.6754, 0.513]], "relaxed_in": "r²SCAN", "starting_structure": "a calculated one from the Alexandria database"}, "ground_state": {"method": "r²SCAN", "program": "our DFT code", "energy_above_hull_meV_per_atom": 43, "magnetic_order": "ferromagnetic", "kind_of_order_is_decided_in_this_method": false}, "notes_on_the_results": {"notes": ["The remaining notes are on the crystal's structure and ground state.", "The crystal's relaxation moved far from the starting structure.", "The magnetic order is undecided, since the lowest states are too close to rank with confidence.", "The gap depends on the order: in r²SCAN and on the same k-points, another state, with opposed spins and no net moment, has a gap that is 0.08 eV wider."]}, "run_times": {"this_property": ["Our DFT code, r²SCAN single point with Bader charges (20 atoms, 168 k-points, spin-polarised): 1.7 min on 16 vCPUs (Intel Xeon)."]}}